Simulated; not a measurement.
{"formula": "CoNiGe2", "space_group": "Pmc2_1", "property": "relaxed structure and formation energy", "method": {"name": "r²SCAN", "program": "dft", "known_error": "On magnetic metals in our tests, it missed measured formation enthalpies by 0.08 eV per atom and volumes by 2% on average. Its competing phases and elements may have used any of our builds. Put on one zero, their energies agreed within 0.13 meV per atom in nine of ten, but about one magnetic run in fifty ended in another state."}, "notes": ["A learned potential took the relaxation's first steps, and DFT finished it. No distortion of lower symmetry was looked for, except any that an order of spins or orbitals brings, so the crystal may be unstable against one.", "The hull is built from a list of measured and predicted phases of these elements, in the same method. Most of those were relaxed by a learned potential and then loosely by DFT, which in a few left the potential's cell as it was.", "In our tests the cohesive energies of 22 transition metals missed by 0.4 eV per atom on average, and a compound carries its elements' errors in proportion.", "The states at the Fermi level are averaged over about 0.1 eV.", "A label such as Ge1 counts that element's sites, in the structure's order.", "The formation energy is relative to ferromagnetic fcc Co (lower in r²SCAN than its usual form), ferromagnetic fcc Ni and diamond Ge.", "Our list of phases has no other structure of this formula, so none was compared.", "r²SCAN puts the magnetic metals Cr, Fe and Co too low in energy beside many of their compounds, so one that has been made can seem unstable, most of all where that element is among its competing phases. In our tests, the formation energies of CoSb, Co₂P, Zr₂Co, HfCo₂, FeGe, FeSi and Cr₃Si lay about 0.1 to 0.2 eV per atom above measured ones, but those of Pt's alloys with Cr or Fe (CrPt₃, FePt, FePt₃ and Fe₃Pt) lay about as far below."], "caution": "Some of these results are doubtful; see the notes after them.", "values": {"formation_energy_eV_per_atom": -0.18, "energy_above_hull_meV_per_atom": 4, "cohesive_energy_eV_per_atom": 4.46, "band_gap_eV": 0.0, "states_at_fermi_level_per_eV_per_atom": 0.23, "unenhanced_sommerfeld_coefficient_mJ_per_K2_per_mol_of_atoms": 0.54, "density_g_per_cm3": 8.33, "volume_Å3_per_atom": 13.1, "magnetic_order": "antiferromagnetic", "kind_of_order_is_decided_in_this_method": false, "net_moment_μB_per_formula_unit": 0.0, "dimensions_of_bonding": 3, "is_polar": true, "nearest_neighbours_Å": {"Co–Ge": 2.31, "Ni–Ge": 2.32}, "neighbours": {"Co": "6 Ge at 2.31 to 2.42 Å, 2 Co at 2.68 Å and 2 Ni at 2.88 Å", "Ni": "6 Ge at 2.32 to 2.53 Å, 2 Ni at 2.70 Å and 2 Co at 2.88 Å", "Ge1": "2 Co at 2.31 and 2.42 Å, 4 Ni (2 at 2.40 and 2 at 2.43 Å) and 2 Ge at 2.81 Å", "Ge2": "2 Ni at 2.32 and 2.53 Å, 4 Co (2 at 2.35 and 2 at 2.41 Å) and 2 Ge at 2.81 Å"}, "lowest_mixture_of_other_formulas": [{"formula": "CoNi3Ge4", "space_group": "Pm", "share_of_atoms": 0.667, "formation_energy_eV_per_atom": -0.224, "structure_is_by_analogy": true}, {"formula": "CoGe", "space_group": "Pnma", "share_of_atoms": 0.333, "formation_energy_eV_per_atom": -0.104, "structure_is_by_analogy": true}], "energy_above_that_mixture_meV_per_atom": 4}, "structure": {"cell": {"a": 3.395, "b": 5.9, "c": 5.233}, "sites": [["Co", "2a", 0, 0.049, 0], ["Ni", "2b", 0.5, 0.4442, 0.0082], ["Ge", "2a", 0, 0.326, 0.3133], ["Ge", "2b", 0.5, 0.1618, 0.6989]], "relaxed_in": "r²SCAN", "before_relaxation": {"source": "a guess, made by putting other elements into another crystal's structure, and relaxing or resizing it with learned potentials", "space_group": "Pmc2_1", "cell": {"a": 3.347, "b": 5.876, "c": 5.299}, "sites": [["Co", "2a", 0, 0.051, 0], ["Ni", "2b", 0.5, 0.4442, 0.0094], ["Ge", "2a", 0, 0.3252, 0.3133], ["Ge", "2b", 0.5, 0.1638, 0.7]]}}, "notes_on_the_results": {"notes": ["The relaxed crystal is itself among the listed phases, one built by analogy with a form of NiRhGe₂.", "The magnetic order is undecided, since the lowest states are too close to rank with confidence. DFT often gives a metal weak moments that the real one lacks, so this one's may not be real.", "Its electrons could fill whole bands, but these overlap the next by at least 0.74 eV."]}, "run_times": {"relaxation_and_ground_state": ["The learned potential PET-OMat, first guess at the structure, which DFT may not use (8 atoms): 7 s on 4 vCPUs (AMD EPYC).", "r²SCAN single point, 7 runs (8 atoms): from 18 s (504 k-points, light settings) to 40 s (840 k-points) on 4 vCPUs (AMD EPYC), summing to 3.1 min.", "r²SCAN single point, 12 runs (spin-polarised): from 17 s (8 atoms, 432 k-points, light settings) to 57 s (16 atoms, 420 k-points) on 16 vCPUs (AMD EPYC), summing to 6.0 min.", "r²SCAN relaxation, 2 runs: 18 s (8 atoms, 360 k-points, 8 steps) and 93 s (16 atoms, 420 k-points, spin-polarised, 6 steps) on 16 vCPUs (AMD EPYC).", "r²SCAN single point with band energies (16 atoms, 420 k-points, bands at 210 k-points, spin-polarised): 91 s on 16 vCPUs (AMD EPYC).", "Together these used 2.7 vCPU-hours."]}}